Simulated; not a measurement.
{"formula": "SrAuNpTe3", "space_group": "Cmcm", "property": "orbital make-up of the electronic states", "method": {"name": "r²SCAN+rVV10, with Löwdin's projections of the states", "program": "our DFT code", "known_error": "In our tests on 61 crystals, our DFT code and VASP agreed within 0.05 eV on a centre and 1 point on a share nine times in ten, but another choice of orbitals often changes a share by 10 to 60% of itself, and typically moves a centre by 0.1 eV, or by 0.3 for an early metal's d and 0.7 for a metal's p."}, "notes": ["Our DFT code projects the states on free atoms' orbitals, made orthogonal by Löwdin's method, and our own script averages over energy, so counts and shares are approximate.", "A shell's centre is the mean energy of the middle 80% of its filled states, over all its element's atoms, and its marks are the means around their 10% and 90% points. Its count includes its share of the bonds, so a formally empty shell has one too.", "Energies are from the valence-band top, and states are counted down to −12 eV, or −17 for Np 6d, Te 5s and Te 5p. A shell may have gaps between its marks, so its centre is a mean and needn't be a level. Weight in a distant band can pull a mark far out, and the centre too.", "In reality the 5f states of Np are much changed by spin–orbit coupling and by correlation, which are left out, so their figures are only a rough guide.", "The shares of the highest filled and the lowest empty state are means over any states that are degenerate with them. Those within 0.3 eV can differ, since a flatter band nearby can outweigh that state.", "The rest of the states lies in shells that aren't named, such as most elements' outer s, or in no orbital, as between the atoms. Most metals' empty p shells aren't projected on, so their neighbours' counts and shares take in part of that weight.", "The empty d shell of Sr is projected on for the shares, and not for the counts.", "The d shells of Sr and Np are wide enough to take in part of the neighbours' states, so their weight in the filled states can be too high.", "These states are calculated without spin–orbit coupling, which would split Au 5d and Te 5p.", "The remaining notes are on the crystal's structure and ground state.", "A partly filled 5f shell has several states in r²SCAN, and a calculation can end in one that is up to 0.1 eV per atom above the lowest, with another gap and another ranking of the magnetic orders.", "The ground state's moments on neptunium are the spins alone, without the orbital moments that spin–orbit coupling brings. The real moments on neptunium, and their order, may be quite different, or they may vanish.", "Spin–orbit coupling, which is left out, splits the 5f bands of neptunium, and may change the band gap markedly.", "With moments on an open 5f shell, the gap in r²SCAN+rVV10 was typically one to two thirds of HSE06's in our tests, both without spin–orbit coupling, which may narrow them.", "r²SCAN+rVV10 can choose the wrong magnetic order, or give one to a crystal that really has none."], "caution": "The crystal's structure or ground state is in some doubt; see the notes after the results.", "structure": {"cell": {"a": 4.393, "b": 14.81, "c": 11.468}, "sites": [["Sr", "4c", 0, 0.2393, 0.25], ["Au", "4c", 0, 0.531, 0.25], ["Np", "4a", 0, 0, 0], ["Te", "4c", 0, 0.9109, 0.25], ["Te", "8f", 0, 0.3535, 0.561]], "relaxed_in": "r²SCAN+rVV10", "starting_structure": "a calculated one from the Alexandria database"}, "values": {"filled_shells": {"Au 5d": {"electrons_per_atom": 9.8, "centre_eV": -4.44, "lower_mark_eV": -5.2, "upper_mark_eV": -2.2}, "Np 6d": {"electrons_per_atom": 2.1, "centre_eV": null, "lower_mark_eV": null, "upper_mark_eV": -1.4}, "Np 5f": {"electrons_per_atom": 4.3, "centre_eV": -0.68, "lower_mark_eV": -1.6, "upper_mark_eV": -0.4}, "Te 5s": {"electrons_per_atom": 1.8, "centre_eV": -11.28, "lower_mark_eV": -11.7, "upper_mark_eV": -8.9}, "Te 5p": {"electrons_per_atom": 4.7, "centre_eV": -2.75, "lower_mark_eV": -5.0, "upper_mark_eV": -1.1}}, "shares_within_0.3_eV_of_the_valence_band_top_percent": {"Np 5f": 56, "Te 5p": 33, "Au 5d": 4, "Sr 4d": 3, "Np 6d": 2, "the rest": 2}, "shares_within_0.3_eV_of_the_conduction_band_bottom_percent": {"Np 6d": 50, "Np 5f": 20, "Sr 4d": 14, "Te 5p": 7, "Au 5d": 2, "Te 5s": 1, "the rest": 7}, "shares_of_the_highest_filled_state_percent": {"Np 5f": 48, "Te 5p": 42, "Au 5d": 4, "Sr 4d": 3, "Te 5s": 1, "the rest": 2}, "shares_of_the_lowest_empty_state_percent": {"Np 6d": 53, "Sr 4d": 21, "Te 5p": 5, "Np 5f": 5, "Au 5d": 3, "Te 5s": 1, "the rest": 11}}, "ground_state": {"method": "r²SCAN+rVV10", "program": "our DFT code", "energy_above_hull_meV_per_atom": 33, "magnetic_order": "antiferromagnetic", "kind_of_order_is_decided_in_this_method": false}, "notes_on_the_results": {"notes": ["Part of Np 6d lies far down, among the s bands, which pull its lower mark down to −10.7 eV, and can pull its centre too, which comes out at −3.68 eV, so neither is given as a value.", "The remaining notes are on the crystal's structure and ground state.", "The magnetic order is undecided, since the lowest states are too close to rank with confidence.", "The gap depends on the order: in r²SCAN+rVV10 and on the same k-points, another state, with a net moment of 4.0 μB per formula unit, has a gap that is 0.32 eV narrower."]}, "run_times": {"this_property": ["Our DFT code, r²SCAN+rVV10 single point with density of states, 4 runs (24 atoms, 260-point k-mesh for the density of states, spin-polarised): from 9.0 min (120 k-points) to 19 min (63 k-points) on 16 vCPUs (Intel Xeon), summing to 55 min.", "Of these, the runs added for the analysis of the shells (methods run: r²SCAN+rVV10) used 6.2 vCPU-hours.", "Of these, the runs added for the analysis of the band edges (methods run: r²SCAN+rVV10) used 8.4 vCPU-hours.", "A calculation may also rest on runs that weren't added for it."]}}